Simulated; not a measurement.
{"formula": "Cd7ZnTe8", "space_group": "F-43m", "property": "infrared spectrum", "method": {"name": "r²SCAN+rVV10, from the harmonic vibrations at Γ and the Born charges, with the response to a field in r²SCAN", "program": "dft", "known_error": "In our tests of r²SCAN on 200 measured infrared and Raman lines of 41 crystals, half of the frequencies were within 1.6% and nine in ten within 7%, soft ones worst, but no intensity was compared with a measurement."}, "notes": ["By symmetry, the optical modes are 3A1 + 3E, seen in Raman spectra alone; 8T2, seen in both Raman and infrared spectra; and 4T1, seen in neither.", "Only a few kinds of bond are examined in naming a mode's motion, so it may also stretch others.", "The lines are at their harmonic, transverse frequencies. Stability away from Γ wasn't calculated. Intensities are areas, averaged over directions and for a mole of the formula as it's written. A relative one has the largest as 100, and is null where symmetry forbids the line. Only the main shares of the kinetic energy are given.", "The values leave out spin–orbit coupling.", "The remaining notes are on the crystal's structure and ground state.", "Without spin–orbit coupling, a narrow gap in r²SCAN+rVV10 of a compound of Sb, Te, Hg or Tl can be too wide as well as too narrow.", "With spin–orbit coupling a gap in r²SCAN+rVV10 is usually too narrow, so it needn't be nearer the real one than the gap without."], "caution": "The crystal's structure or ground state is in some doubt; see the notes after the results.", "structure": {"cell": {"a": 12.924}, "sites": [["Cd", "4a", 0, 0, 0], ["Cd", "24g", 0.0015, 0.25, 0.25], ["Zn", "4b", 0.5, 0.5, 0.5], ["Te", "16e", 0.3804, 0.3804, 0.3804], ["Te", "16e", 0.8749, 0.8749, 0.8749]], "relaxed_in": "r²SCAN+rVV10", "starting_structure": "an ordered model of a disordered alloy, made by putting other elements into a structure from the Materials Project or the Crystallography Open Database and relaxing it with the learned potential PET-OMat"}, "values": {"infrared_active_lines": 8, "strongest_line_cm-1": 142, "its_intensity_km_per_mol": 1229, "total_intensity_km_per_mol": 1979, "highest_polar_longitudinal_frequency_cm-1": 174, "lines": [{"frequency_cm-1": 27, "symmetry": "T2", "relative_intensity": 0, "raman_active": true, "kinetic_energy": "Cd 51%, Te 47%"}, {"frequency_cm-1": 27, "symmetry": "T1", "relative_intensity": null, "raman_active": false, "kinetic_energy": "Cd 53%, Te 47%"}, {"frequency_cm-1": 28, "symmetry": "E", "relative_intensity": null, "raman_active": true, "kinetic_energy": "Cd 54%, Te 46%"}, {"frequency_cm-1": 33, "symmetry": "T1", "relative_intensity": null, "raman_active": false, "kinetic_energy": "Cd 60%, Te 40%"}, {"frequency_cm-1": 39, "symmetry": "T2", "relative_intensity": 0, "raman_active": true, "kinetic_energy": "Te 45%, Cd 37%, Zn 18%"}, {"frequency_cm-1": 107, "symmetry": "A1", "relative_intensity": null, "raman_active": true, "kinetic_energy": "Cd 65%, Te 35%"}, {"frequency_cm-1": 112, "symmetry": "T2", "relative_intensity": 0, "raman_active": true, "kinetic_energy": "Cd 50%, Te 45%"}, {"frequency_cm-1": 131, "symmetry": "A1", "relative_intensity": null, "raman_active": true, "kinetic_energy": "Te 99%"}, {"frequency_cm-1": 131, "symmetry": "E", "relative_intensity": null, "raman_active": true, "kinetic_energy": "Te 97%"}, {"frequency_cm-1": 134, "symmetry": "T2", "relative_intensity": 7, "raman_active": true, "kinetic_energy": "Cd 87%", "motion": "stretches Cd–Te"}, {"frequency_cm-1": 142, "symmetry": "T2", "relative_intensity": 100, "raman_active": true, "kinetic_energy": "Te 52%, Cd 48%", "motion": "stretches Cd–Te"}, {"frequency_cm-1": 145, "symmetry": "E", "relative_intensity": null, "raman_active": true, "kinetic_energy": "Te 57%, Cd 43%", "motion": "stretches Cd–Te"}, {"frequency_cm-1": 145, "symmetry": "T1", "relative_intensity": null, "raman_active": false, "kinetic_energy": "Te 54%, Cd 46%", "motion": "stretches Cd–Te"}, {"frequency_cm-1": 147, "symmetry": "A1", "relative_intensity": null, "raman_active": true, "kinetic_energy": "Te 66%, Cd 34%", "motion": "stretches Cd–Te"}, {"frequency_cm-1": 149, "symmetry": "T2", "relative_intensity": 17, "raman_active": true, "kinetic_energy": "Te 56%, Cd 44%", "motion": "stretches Cd–Te"}, {"frequency_cm-1": 152, "symmetry": "T1", "relative_intensity": null, "raman_active": false, "kinetic_energy": "Te 59%, Cd 41%", "motion": "stretches Cd–Te"}, {"frequency_cm-1": 153, "symmetry": "T2", "relative_intensity": 3, "raman_active": true, "kinetic_energy": "Te 60%, Cd 40%", "motion": "stretches Cd–Te"}, {"frequency_cm-1": 158, "symmetry": "T2", "relative_intensity": 33, "raman_active": true, "kinetic_energy": "Zn 68%, Te 31%", "motion": "stretches Zn–Te"}]}, "ground_state": {"method": "r²SCAN+rVV10", "program": "dft", "energy_above_hull_meV_per_atom": 7, "magnetic_order": "none"}, "notes_on_the_results": {"notes": ["The Born charges, as means over directions and each element's atoms, are 2.21 for Cd, 2.14 for Zn and −2.20 for Te. A flat surface's strongest phonon polariton, at which the permittivity is −1, lies at 171 cm⁻¹.", "The remaining notes are on the crystal's structure and ground state.", "The ground state's band edges weren't searched for again with spin–orbit coupling, so its gap with that may be too wide."]}, "run_times": {"this_property": ["r²SCAN+rVV10 finite-difference Γ-point phonons with their ground state (16 atoms, 4×4×4 k-mesh): 83 s on 16 vCPUs (AMD EPYC).", "r²SCAN DFPT permittivity and Born charges with their ground state (16 atoms, 4×4×4 k-mesh, further k-points of its own for the field's response): 60 s on 16 vCPUs (AMD EPYC).", "Together these used 38 vCPU-minutes."]}}